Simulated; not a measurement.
{"formula": "FeGa2VO6", "space_group": "C2/c", "property": "band gap", "method": {"name": "HSE06, without phonons or spin–orbit coupling", "program": "dft", "known_error": "In our tests on 44 magnetic insulators of 3d metals, HSE06 missed the measured gap, mostly an edge of absorption, by 0.7 eV on average, and was usually too wide."}, "notes": ["Whether the gap is direct is judged in the zone of the magnetic cell, which is twice as large as the crystal's primitive cell and folds its bands.", "HSE06 can hold up moments and open a false gap in a compound that is really a metal, as many with one d electron or a mixed valence are.", "The remaining notes are on the crystal's structure and ground state.", "r²SCAN+U can choose the wrong magnetic order, or give one to a crystal that really has none."], "caution": "The crystal's structure or ground state is in some doubt; see the notes after the results.", "structure": {"cell": {"a": 9.542, "b": 9.007, "c": 5.172, "beta": 99.07}, "sites": [["Fe", "4e", 0, 0.0876, 0.25], ["Ga", "8f", 0.1884, 0.4087, 0.303], ["V", "4e", 0, 0.7384, 0.25], ["O", "8f", 0.1009, 0.2643, 0.084], ["O", "8f", 0.1164, 0.0982, 0.6418], ["O", "8f", 0.1345, 0.4141, 0.6315]], "relaxed_in": "r²SCAN+U (U = 2.5 eV on Fe and 1 eV on V)", "starting_structure": "a calculated one from the Alexandria database"}, "values": {"band_gap_eV": 1.26, "gap_type": "indirect", "least_direct_gap_eV": 1.38, "sizes_of_the_largest_moments_within_atomic_spheres_μB": {"Fe": 3.49, "V": 0.8}}, "ground_state": {"method": "r²SCAN+U", "program": "dft", "energy_above_hull_meV_per_atom": 43, "band_gap_eV": 0.57, "magnetic_order": "antiferromagnetic", "kind_of_order_is_decided_in_this_method": false}, "notes_on_the_results": {"notes": ["The remaining notes are on the crystal's structure and ground state.", "The magnetic order is undecided, since the lowest states are too close to rank with confidence.", "The gap depends on the order: in r²SCAN+U and on the same k-points, another state, with a net moment of 5.0 μB per formula unit, has a gap that is 0.09 eV narrower."]}, "run_times": {"this_property": ["HSE06 single point with band energies (40 atoms, 16 k-points, bands at 6 k-points, spin-polarised): 77 s on 32 vCPUs (AMD EPYC)."]}}